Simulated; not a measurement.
{"formula": "AgVTe4", "space_group": "C2/m", "property": "orbital make-up of the electronic states", "method": {"name": "r²SCAN+rVV10, with Löwdin's projections of the states", "program": "our DFT code", "known_error": "In our tests on 61 crystals, our DFT code and VASP agreed within 0.05 eV on a centre and 1 point on a share nine times in ten, but another choice of orbitals often changes a share by 10 to 60% of itself, and typically moves a centre by 0.1 eV, or by 0.3 for an early metal's d and 0.7 for a metal's p."}, "notes": ["Our DFT code projects the states on free atoms' orbitals, made orthogonal by Löwdin's method, and our own script averages over energy, so counts and shares are approximate.", "A shell's centre is the mean energy of the middle 80% of its filled states, over all its element's atoms, and its marks are the means around their 10% and 90% points. Its count includes its share of the bonds, so a formally empty shell has one too.", "Energies are from the Fermi level, and states are counted down to −12 eV, or −17 for V 3d, Te 5s and Te 5p. A shell may have gaps between its marks, so its centre is a mean and needn't be a level. Weight in a distant band can pull a mark far out, and the centre too.", "Densities of states are of both spins, and are converged to about 5%, except beside narrow peaks and in dips. Those at the Fermi level are averaged over about 0.1 eV, so beside a steep edge they take in its tail.", "The rest of the states lies in shells that aren't named, such as most elements' outer s, or in no orbital, as between the atoms. Most metals' empty p shells aren't projected on, so their neighbours' counts and shares take in part of that weight.", "These states are calculated without spin–orbit coupling, which would split Te 5p.", "The remaining notes are on the crystal's structure and ground state.", "r²SCAN+rVV10 can give a metal moments that are too large, or that the real one lacks, and can choose the wrong order."], "structure": {"cell": {"a": 13.396, "b": 3.907, "c": 7.731, "beta": 125.1}, "sites": [["Ag", "2a", 0, 0, 0], ["V", "2d", 0, 0.5, 0.5], ["Te", "4i", 0.116, 0, 0.8068], ["Te", "4i", 0.3476, 0, 0.6291]], "relaxed_in": "r²SCAN+rVV10", "starting_structure": "a calculated one from the Alexandria database"}, "values": {"filled_shells": {"Ag 4d": {"electrons_per_atom": 9.8, "centre_eV": -4.82, "lower_mark_eV": -5.6, "upper_mark_eV": -3.5}, "V 3d": {"electrons_per_atom": 3.8, "centre_eV": -1.67, "lower_mark_eV": -4.0, "upper_mark_eV": -0.6}, "Te 5s": {"electrons_per_atom": 1.9, "centre_eV": -11.47, "lower_mark_eV": -13.2, "upper_mark_eV": -7.8}, "Te 5p": {"electrons_per_atom": 4.3, "centre_eV": -3.13, "lower_mark_eV": -5.7, "upper_mark_eV": -1.1}}, "states_at_the_fermi_level_per_eV_per_atom": 0.21, "mean_states_per_eV_per_atom_in_ranges_from_the_fermi_level": {"−1.5 to 0 eV": 0.58, "−0.3 to 0 eV": 0.13, "0 to 0.3 eV": 0.58, "0 to 1.5 eV": 0.55}, "shares_at_the_fermi_level_percent": {"Te 5p": 64, "V 3d": 26, "Te 5s": 2, "Ag 4d": 2, "the rest": 5}, "states_at_the_fermi_level_per_eV_per_atom_of_its_element": {"Ag 4d": 0.025, "V 3d": 0.33, "Te 5s": 0.007, "Te 5p": 0.2}}, "ground_state": {"method": "r²SCAN+rVV10", "program": "our DFT code", "energy_above_hull_meV_per_atom": 82, "magnetic_order": "antiferromagnetic"}, "notes_on_the_results": {"notes": ["Within 1.5 eV of the Fermi level the density of states, per eV and atom and averaged over about 0.1 eV, is highest (0.85) at −1.05 eV. Within 1.5 eV of the Fermi level it is lowest (0.12) at −0.15 eV."]}, "run_times": {"this_property": ["Our DFT code, r²SCAN+rVV10 single point with density of states (12 atoms, 10×10×10 k-mesh, 18×18×18 k-mesh for the density of states, spin-polarised): 4.7 min on 16 vCPUs (AMD EPYC)."]}}